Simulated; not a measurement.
{"formula": "K2Fe(PO4)2", "space_group": "P-3", "property": "magnetic ordering temperature, exchange couplings and magnons", "method": {"name": "r²SCAN+U (U = 2.5 eV on Fe) fit to collinear orders' energies, with a classical Monte Carlo", "program": "The DFT code and UppASD 6.0.2", "known_error": "On oxides and fluorides with a U it was mostly too low, and came within a quarter of the measured ordering temperature for 7 of 9 in our first test but only 1 of 11 in a second, where it gave 0.1 to 2 times the measured one, and it was far too high for a ferromagnetic iodide."}, "notes": ["These values belong to the calculated collinear order, which may well not be the real one, and another order would have others.", "The couplings are from the energies of collinear orders, with the relaxed crystal held. 6 runs were made, in cells of up to 26 atoms. The k-meshes have 48 to 75 points. The order's distortion, which is averaged out of the structure, is left out of these runs too. It lowers the calculated order, so the model can understate that order's stability and its ordering temperature.", "The model leaves out anisotropy, which can hold a collinear order against a small gain.", "The Curie–Weiss temperature is much rougher than an ordering temperature, and can have the wrong sign where couplings compete.", "A coupling's neighbours are the number of such pairs that an atom of its first site has, on average.", "With the same couplings, quantum spins S would have mean-field and Curie–Weiss temperatures (S + 1)/S times as large as these classical ones.", "With a U the couplings and magnons may still be too strong. Classical spins order too low, which can hide that in the temperature.", "The remaining notes are on the crystal's structure and ground state.", "In our tests on oxides, the gap in r²SCAN with a U missed measured ones by 0.5 eV on average, and was about as often too wide as too narrow.", "r²SCAN+U can choose the wrong magnetic order, or give one to a crystal that really has none."], "caution": "Some of these results are doubtful; see the notes after them.", "structure": {"cell": {"a": 5.022, "c": 8.898}, "sites": [["K", "2d", "1/3", "2/3", 0.3467], ["Fe", "1a", 0, 0, 0], ["P", "2d", "1/3", "2/3", 0.8189], ["O", "2d", "1/3", "2/3", 0.6467], ["O", "6g", 0.0734, 0.3498, 0.8702]], "relaxed_in": "r²SCAN+U (U = 2.5 eV on Fe)", "starting_structure": "a calculated one, made by putting other elements into a structure from the Materials Project or the Crystallography Open Database and relaxing it with the learned potential PET-OMat"}, "values": {"neel_temperature_K": null, "mean_field_temperature_K": null, "curie_weiss_temperature_K": 149, "model_keeps_the_order": false, "magnon_bandwidth_meV": null, "mean_spins_with_what_they_induce_μB": {"Fe": 4.0}, "chief_couplings": [{"pair": "Fe–Fe", "distance_Å": 5.02, "neighbours": 6, "spins": "67% opposed", "J_meV": 6.4}]}, "ground_state": {"method": "r²SCAN+U", "program": "dft", "energy_above_hull_meV_per_atom": 82, "magnetic_order": "antiferromagnetic", "kind_of_order_is_decided_in_this_method": false}, "notes_on_the_results": {"notes": ["They are fitted to E = −Σ J e·e over pairs of unit vectors, so a positive J favours parallel spins. There are 2 couplings, out to 8.9 Å, which take in those of longer bonds. Of the couplings, 1 is too small to tell from none, and taken as none. The fit has no separate term for one bond within that reach, at 8.70 Å, so its coupling is either missing or taken in by others. The fit misses the energies by 0.54 meV per spin, where those energies span 26 meV per spin. So large a misfit could hide weak couplings that matter, so the results are rough. One of the orders lies 26 meV per spin below the calculated order.", "All of one atom's couplings add up to: Fe −12.8 meV. In such a sum each counts as positive where it favours this order. In the model, parallel spins lie 26 meV per spin below this order, with the structure held.", "Cooled in UppASD, the model ends in a spiral or canted state, 26 meV per spin below this order. In that state the Fe–Fe pairs at 5.02 Å that are opposed in this order have a mean cosine of +1.00.", "In a classical Monte Carlo (UppASD) the cooled state orders at 69 K, against 149 K in mean field. Since that state isn't the collinear order that was calculated, neither of its temperatures is given as a value. In one direction its order has next to no stiffness, since its layers or chains are hardly coupled or since couplings cancel, and a lone layer or chain of such spins never quite orders. So the Monte Carlo's figure is only an estimate: the temperature at which the order spreads across the finite sample that was simulated, or across one of its layers. Whether and where the real crystal orders would depend on its anisotropy and on quantum fluctuations, which are left out.", "The remaining notes are on the crystal's structure and ground state.", "In its magnetic order, a distortion strains the crystal by up to 0.9% and shifts atoms by up to 0.07 Å, which is averaged out in the structure that is given."]}, "run_times": {"this_property": ["r²SCAN+U single point, 6 runs (26 atoms, spin-polarised): from 11 s to 42 s (both of those: 75 k-points) on 16 vCPUs, summing to 2.5 min.", "UppASD, classical Heisenberg Monte Carlo temperature scan with the model's ground state (2 spins and 6 couplings per cell, supercells of some thousands of spins): 31 s on 16 vCPUs (AMD EPYC).", "Together these used 49 vCPU-minutes."]}}